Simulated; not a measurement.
{"formula": "Mn3Ni12Zn", "space_group": "P4/mmm", "property": "plasma frequency and Fermi velocity", "method": {"name": "r²SCAN", "program": "The DFT code and BoltzTraP2 26.3.1", "known_error": "In our tests on 28 metals, its plasma frequencies missed the measured ones by 13% in the median and were mostly too high, most of all in the magnets Fe and FeSn, at 1.7 and 2.6 times the measured."}, "notes": ["BoltzTraP2 interpolated the bands from 13357 irreducible k-points. The sums over the Fermi surface are at 300 K, without spin–orbit coupling. The plasma frequency is Drude's, unscreened. All electrons are taken to have one mean free path λ, which isn't calculated. Correlations that make electrons heavier are left out.", "These are the figures of the magnetic order that is given, and can change much with that order.", "The remaining notes are on the crystal's structure and ground state.", "r²SCAN can give a metal moments that are too large, or that the real one lacks, and can choose the wrong order."], "structure": {"cell": {"a": 3.545, "c": 14.143}, "sites": [["Mn", "1a", 0, 0, 0], ["Mn", "2g", 0, 0, 0.2512], ["Ni", "1c", 0.5, 0.5, 0], ["Ni", "1d", 0.5, 0.5, 0.5], ["Ni", "2h", 0.5, 0.5, 0.2511], ["Ni", "4i", 0, 0.5, 0.1254], ["Ni", "4i", 0, 0.5, 0.3761], ["Zn", "1b", 0, 0, 0.5]], "relaxed_in": "r²SCAN", "starting_structure": "a calculated one from the Alexandria database"}, "values": {"plasma_frequency_eV": 4.66, "rms_fermi_velocity_1e5_m_per_s": 4.37, "resistivity_times_mean_free_path_1e-16_ohm_m2": 11.8, "lowest_plasma_frequency_eV": 4.19, "highest_plasma_frequency_eV": 4.88, "resistivity_times_mean_free_path_along_best_axis_1e-16_ohm_m2": 10.4, "resistivity_times_mean_free_path_along_worst_axis_1e-16_ohm_m2": 16.4, "spin_polarisation_of_current_percent": 42}, "ground_state": {"method": "r²SCAN", "program": "dft", "energy_above_hull_meV_per_atom": 6, "magnetic_order": "ferromagnetic"}, "notes_on_the_results": {"notes": ["The plasma frequency is 4.88 eV in the ab plane and 4.19 along c, with a root mean square of 4.66.", "The resistivity times λ is 10.4 × 10⁻¹⁶ Ω m² in the ab plane and 16.4 along c, with a harmonic mean of 11.8.", "The mean plasma frequency is 3.93 eV for the majority spin and 2.51 eV for the minority spin, which add in squares. In these sums the two spins have 0.13 and 0.35 states per eV and atom, with root-mean-square velocities of 7.03 and 2.76 × 10⁵ m/s. With one relaxation time, the current's spin polarisation is 42%, in favour of the majority spin."]}, "run_times": {"this_property": ["r²SCAN single point with band energies, 98 runs (16 atoms, 1,176 k-points, spin-polarised): from 37 s (bands at 128 k-points) to 4.7 min (bands at 258 k-points) on 16 vCPUs, summing to 2.4 h.", "BoltzTraP2, band interpolation and Boltzmann transport, 5 runs (16 atoms, 27 bands): from 16 s (56 irreducible k-points) to 60 s (1,805 irreducible k-points) on 4 vCPUs (AMD EPYC), summing to 2.5 min.", "BoltzTraP2, band interpolation and Boltzmann transport, 2 runs (16 atoms, 27 bands): 2.7 min (4,914 irreducible k-points) and 18 min (13,357 irreducible k-points) on 32 vCPUs.", "Together these used 49 vCPU-hours."]}}